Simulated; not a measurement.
{"formula": "MgIn2Br3Cl", "space_group": "Immm", "property": "spin–orbit splittings at the band edges", "method": {"name": "r²SCAN with spin–orbit coupling", "program": "dft", "known_error": "In our tests on 11 semiconductors with no atom heavier than tellurium, r²SCAN's split-off energies were typically 5% under the measured ones (in Carrier and Wei, arXiv:cond-mat/0403409), while its gaps are usually too narrow, and its spin splittings have had only one test against measurement (Sakano et al., arXiv:1205.3005)."}, "notes": ["The bands, and so the gap, were made self-consistent with spin–orbit coupling, with no atom moved.", "The crystal has an inversion, which with time reversal keeps every level twofold, so no band's spins are split.", "Coordinates of k are in the reciprocal axes of the conventional cell.", "The remaining notes are on the crystal's structure and ground state.", "The gap of a halide in r²SCAN+rVV10 is typically 25 to 35% too narrow, by our tests."], "structure": {"cell": {"a": 4.857, "b": 5.208, "c": 16.537}, "sites": [["Mg", "2a", 0, 0, 0], ["In", "4i", 0, 0, 0.356], ["Br", "2d", 0.5, 0, 0.5], ["Br", "4i", 0, 0, 0.1632], ["Cl", "2b", 0, 0.5, 0.5]], "relaxed_in": "r²SCAN+rVV10", "starting_structure": "a calculated one from the Alexandria database"}, "values": {"r²SCAN_gap_without_the_coupling_eV": 2.87, "r²SCAN_gap_with_the_coupling_eV": 2.84, "valence_top_at": "near k = (0.48, 0, 0.02)", "conduction_bottom_at": "near k = (0.49, 0, 0.04)", "valence_spin_splitting_meV": 0, "valence_spin_splitting_coefficient_α_eV_Å": 0, "conduction_spin_splitting_meV": 0, "conduction_spin_splitting_coefficient_α_eV_Å": 0}, "ground_state": {"method": "r²SCAN+rVV10", "program": "dft", "energy_above_hull_meV_per_atom": 63, "magnetic_order": "none"}, "notes_on_the_results": {"notes": ["Without the coupling, neither edge is a threefold level that lies clear of the other bands, so no split-off energy is given."]}, "run_times": {"this_property": ["r²SCAN single point, 2 runs (7 atoms): 8 s (48 k-points) and 14 s (240 k-points) on 4 vCPUs (Intel Xeon).", "r²SCAN single point with band energies, 2 runs (7 atoms, 48 k-points): 9 s (bands at 15 k-points) and 15 s (bands at 79 k-points) on 4 vCPUs (Intel Xeon).", "r²SCAN+SOC single point with band energies (7 atoms, 48 k-points, with a search for the band edges over many further k-points): 12 s on 16 vCPUs (Intel Xeon).", "Together these used 6.3 vCPU-minutes."]}}